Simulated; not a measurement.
{"formula": "Ta4Rh5Zn", "space_group": "P4/mmm", "property": "relaxed structure and formation energy", "method": {"name": "r²SCAN", "program": "dft", "known_error": "On alloys and other crystals with few anions or none in our tests, it missed measured formation enthalpies by 0.05 eV per atom and volumes by 1.5% on average. Its competing phases and elements may have used any of our builds. Put on one zero, their energies agreed within 0.13 meV per atom in nine of ten, but about one magnetic run in fifty ended in another state."}, "notes": ["A learned potential took the relaxation's first steps, and DFT finished it. No distortion of lower symmetry was looked for, except any that an order of spins or orbitals brings, so the crystal may be unstable against one.", "The values with spin–orbit coupling rest on a further run, with no atom moved. All the others leave it out.", "The hull is built from a list of measured and predicted phases of these elements, in the same method. Most of those were relaxed by a learned potential and then loosely by DFT, which in a few left the potential's cell as it was.", "In our tests the cohesive energies of 22 transition metals missed by 0.4 eV per atom on average, and a compound carries its elements' errors in proportion.", "The states at the Fermi level are averaged over about 0.1 eV.", "A label such as Ta1 counts that element's sites, in the structure's order.", "The formation energy is relative to bcc Ta, fcc Rh and hcp Zn.", "Our list of phases has no other structure of this formula, so none was compared."], "values": {"formation_energy_eV_per_atom": -0.513, "energy_above_hull_meV_per_atom": 63, "cohesive_energy_eV_per_atom": 6.56, "band_gap_eV": 0.0, "states_at_fermi_level_per_eV_per_atom": 0.73, "unenhanced_sommerfeld_coefficient_mJ_per_K2_per_mol_of_atoms": 1.73, "density_g_per_cm3": 14.26, "volume_Å3_per_atom": 15.18, "magnetic_order": "none", "formation_energy_with_spin_orbit_eV_per_atom": -0.515, "band_gap_with_spin_orbit_eV": 0.0, "states_at_fermi_level_with_spin_orbit_per_eV_per_atom": 0.73, "dimensions_of_bonding": 3, "is_polar": false, "nearest_neighbours_Å": {"Rh–Zn": 2.61, "Ta–Rh": 2.72}, "neighbours": {"Ta1": "8 Rh (4 at 2.78 and 4 at 2.79 Å) and 4 Ta at 2.89 Å [cuboctahedron]", "Ta2": "8 Rh (4 at 2.72 and 4 at 2.78 Å) and 4 Ta at 2.89 Å [cuboctahedron]", "Rh1": "8 Ta at 2.78 Å and 4 Rh at 2.89 Å [cuboctahedron]", "Rh2": "8 Ta (4 at 2.78 and 4 at 2.79 Å) and 4 Rh at 2.89 Å [cuboctahedron]", "Rh3": "4 Zn at 2.61 Å, 4 Ta at 2.72 Å and 4 Rh at 2.89 Å", "Zn": "8 Rh at 2.61 Å and 4 Zn at 2.89 Å [cuboctahedron]"}, "shortest_distances_of_other_pairs_Å": {"Ta–Zn": 3.43}, "lowest_mixture_of_other_formulas": [{"formula": "TaRh2Zn", "space_group": "I4/mmm", "share_of_atoms": 0.4, "formation_energy_eV_per_atom": -0.652, "structure_is_from": "OQMD"}, {"formula": "TaRh2", "space_group": "I4_1/amd", "share_of_atoms": 0.36, "formation_energy_eV_per_atom": -0.633, "structure_is_from": "our own calculations"}, {"formula": "Ta3Rh", "space_group": "Pm-3n", "share_of_atoms": 0.24, "formation_energy_eV_per_atom": -0.364, "structure_is_by_analogy": true}], "energy_above_that_mixture_meV_per_atom": 63}, "structure": {"cell": {"a": 2.886, "c": 18.23}, "sites": [["Ta", "2g", 0, 0, 0.1037], ["Ta", "2g", 0, 0, 0.3118], ["Rh", "1c", 0.5, 0.5, 0], ["Rh", "2h", 0.5, 0.5, 0.2078], ["Rh", "2h", 0.5, 0.5, 0.4103], ["Zn", "1b", 0, 0, 0.5]], "relaxed_in": "r²SCAN", "before_relaxation": {"source": "a calculated one from the Alexandria database", "space_group": "P4/mmm", "cell": {"a": 2.906, "c": 18.408}, "sites": [["Ta", "2g", 0, 0, 0.1034], ["Ta", "2g", 0, 0, 0.3105], ["Rh", "1c", 0.5, 0.5, 0], ["Rh", "2h", 0.5, 0.5, 0.2072], ["Rh", "2h", 0.5, 0.5, 0.409], ["Zn", "1b", 0, 0, 0.5]]}}, "notes_on_the_results": {"notes": ["No lower state came from starting with parallel or opposed spins."]}, "run_times": {"relaxation_and_ground_state": ["The learned potential PET-MAD, first guess at the structure, which DFT may not use (10 atoms): 15 s on 4 vCPUs (AMD EPYC).", "r²SCAN single point, 10 runs: from 6 s (10 atoms, 200 k-points, light settings) to 28 s (20 atoms, 100 k-points, spin-polarised, light settings) on 4 vCPUs (AMD EPYC), summing to 2.4 min.", "r²SCAN single point, 4 runs (20 atoms, spin-polarised, light settings): from 10 s (121 k-points) to 14 s (144 k-points) on 16 vCPUs (AMD EPYC), summing to 48 s.", "r²SCAN relaxation (10 atoms, 242 k-points, 4 steps): 15 s on 4 vCPUs (AMD EPYC).", "r²SCAN relaxation (10 atoms, 576 k-points, 5 steps): 12 s on 16 vCPUs (AMD EPYC).", "r²SCAN single point with band energies (10 atoms, 392 k-points, bands at 171 k-points): 11 s on 16 vCPUs (AMD EPYC).", "r²SCAN single point with density of states (10 atoms, 162 k-points, 1,296-point k-mesh for the density of states): 20 s on 4 vCPUs (AMD EPYC).", "r²SCAN+SOC single point with density of states (10 atoms, 162 k-points, 1,296-point k-mesh for the density of states): 23 s on 16 vCPUs (AMD EPYC).", "Together these used 38 vCPU-minutes."]}}